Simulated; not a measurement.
{"formula": "Tm2CdS4", "space_group": "Fd-3m", "property": "relaxed structure and ground state", "method": {"name": "BEEF-vdW", "program": "VASP 6.6.1", "in_general": "The crystal is relaxed with density functional theory in VASP, a plane-wave PAW code, using BEEF-vdW, a nonlocal van der Waals functional that was trained on molecules, solids and surfaces, with spin. DFT starts from a learned potential's guess (PET-MAD or PET-OMat) where that lies near the starting structure, and from the starting structure too where the guess goes far. A few collinear magnetic orders are tried wherever a moment survives, and the relaxation keeps the starting symmetry unless such an order lowers it. All this is at 0 K, for perfectly ordered crystals, without zero-point energy, spin–orbit coupling or a Hubbard U. VASP gives the energies, forces and stresses, and our own optimiser moves the atoms and the cell, with the stress corrected for the finite cutoff.", "caveats": ["Tm's empty 4f level may really lie below the conduction band, and narrow the gap.", "Holding 4f in the core can leave false steps in formation energy against La and Lu, which keep it in the valence. We haven't measured them in BEEF-vdW. A frozen 4f shell overstates the lanthanides' contraction. In our r²SCAN tests against measured cells, insulators' volumes were typically 2% too large with Pr or Nd and 1 to 2% too small with Dy to Tm, against 0.5% too large with Y, La or Lu.", "Our PAW files hold the 4f electrons of Tm in the core, as those of a trivalent ion, so its 4f moments and levels are left out unless a method treats that shell by name."]}, "notes": ["Tm is calculated as trivalent, with its 4f electrons held in the core, so their moment and levels are left out."], "values": {"volume_Å3_per_atom": 25.24, "density_g_per_cm3": 5.44, "formation_energy_eV_per_atom": -1.724, "band_gap_eV": 1.34, "least_direct_gap_eV": 1.34, "magnetic_order_without_4f_moments": "none"}, "structure": {"origin_choice": 2, "cell": {"a": 11.223}, "sites": [["Tm", "16c", 0, 0, 0], ["Cd", "8b", 0.375, 0.375, 0.375], ["S", "32e", 0.2415, 0.2415, 0.2415]], "relaxed_in": "BEEF-vdW", "starting_structure": "a calculated one from the Materials Project", "before_relaxation": {"space_group": "Fd-3m", "origin_choice": 2, "cell": {"a": 11.115}, "sites": [["Tm", "16c", 0, 0, 0], ["Cd", "8b", 0.375, 0.375, 0.375], ["S", "32e", 0.242, 0.242, 0.242]]}}, "notes_on_the_results": {"notes": ["Relaxed Tm₂CdS₄: space group Fd-3m, 14 atoms in the primitive cell, 25.24 Å³ per atom, 5.44 g/cm³", "Neighbours: Tm has 6 S at 2.71 Å [TmS₆ octahedron, angles 86 to 94°]. Cd has 4 S at 2.59 Å [CdS₄ tetrahedron]. S has 1 Cd at 2.59 Å and 3 Tm at 2.71 Å. The shortest Tm–Tm distance is 3.97 Å.", "Formation energy: −1.724 eV per atom, from hcp Tm (space group P6_3/mmc), hcp Cd (space group P6_3/mmc) and orthorhombic S₈ (space group Fddd).", "Holding 4f in the core can leave false steps in formation energy against La and Lu, which keep it in the valence. We haven't measured them in BEEF-vdW. A frozen 4f shell overstates the lanthanides' contraction. In our r²SCAN tests against measured cells, insulators' volumes were typically 2% too large with Pr or Nd and 1 to 2% too small with Dy to Tm, against 0.5% too large with Y, La or Lu. Tm's empty 4f level may really lie below the conduction band, and narrow the gap.", "Magnetism: no moments survive from a start with parallel spins. Tm's 4f moment is left out, since its 4f electrons are held in the core.", "Band gap (BEEF-vdW): 1.34 eV, direct, at Γ."]}, "run_times": {"this_calculation": ["The learned potential PET-OMat, first guess at the structure, which DFT may not use (14 atoms): 7 s on 4 vCPUs (AMD EPYC).", "VASP, BEEF-vdW single point, 2 runs (14 atoms): 64 s (16 k-points, spin-polarised, light settings) and 87 s (4×4×4 k-mesh) on 16 vCPUs.", "The learned potential PET-OMat, finite-difference Hessian to precondition DFT's relaxation (14 atoms): 10 s on 4 vCPUs (AMD EPYC).", "VASP, BEEF-vdW relaxation (14 atoms, 16 k-points, 3 steps): 1.7 min on 16 vCPUs (AMD EPYC).", "VASP, BEEF-vdW single point with band energies (14 atoms, 3×3×3 k-mesh, bands at 22 k-points): 76 s on 16 vCPUs (AMD EPYC).", "Together these used 89 vCPU-minutes."]}}